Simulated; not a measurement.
{"formula": "Ba6Sn2Ge", "space_group": "P-62m", "property": "relaxed structure and formation energy", "method": {"name": "r²SCAN", "program": "dft", "known_error": "On alloys and other crystals with few anions or none in our tests, it missed measured formation enthalpies by 0.05 eV per atom and volumes by 1.5% on average. Its competing phases and elements may have used any of our builds. Put on one zero, their energies agreed within 0.13 meV per atom in nine of ten, but about one magnetic run in fifty ended in another state."}, "notes": ["A learned potential took the relaxation's first steps, and DFT finished it. No distortion of lower symmetry was looked for, except any that an order of spins or orbitals brings, so the crystal may be unstable against one.", "The values with spin–orbit coupling rest on a further run, with no atom moved. All the others leave it out.", "The hull is built from a list of measured and predicted phases of these elements, in the same method. Most of those were relaxed by a learned potential and then loosely by DFT, which in a few left the potential's cell as it was.", "A label such as Ba1 counts that element's sites, in the structure's order.", "The formation energy is relative to bcc Ba, grey Sn and diamond Ge.", "Our list of phases has no other structure of this formula, so none was compared."], "caution": "Some of these results are doubtful; see the notes after them.", "structure": {"cell": {"a": 9.129, "c": 5.279}, "sites": [["Ba", "3f", 0.251, 0, 0], ["Ba", "3g", 0.5904, 0, 0.5], ["Sn", "2c", "1/3", "2/3", 0], ["Ge", "1b", 0, 0, 0.5]], "relaxed_in": "r²SCAN", "before_relaxation": {"source": "a calculated one from the Alexandria database", "space_group": "P-62m", "cell": {"a": 9.203, "c": 5.269}, "sites": [["Ba", "3f", 0.2519, 0, 0], ["Ba", "3g", 0.5906, 0, 0.5], ["Sn", "2c", "1/3", "2/3", 0], ["Ge", "1b", 0, 0, 0.5]]}}, "values": {"formation_energy_eV_per_atom": -0.69, "energy_above_hull_meV_per_atom": 35, "cohesive_energy_eV_per_atom": 3.2, "band_gap_eV": 0.0, "states_at_fermi_level_per_eV_per_atom": 0.02, "unenhanced_sommerfeld_coefficient_mJ_per_K2_per_mol_of_atoms": 0.05, "density_g_per_cm3": 4.94, "volume_Å3_per_atom": 42.33, "magnetic_order": "none", "formation_energy_with_spin_orbit_eV_per_atom": -0.692, "band_gap_with_spin_orbit_eV": 0.0, "states_at_fermi_level_with_spin_orbit_per_eV_per_atom": 0.02, "dimensions_of_bonding": 3, "is_polar": false, "nearest_neighbours_Å": {"Ba–Sn": 3.48, "Ba–Ge": 3.5}, "neighbours": {"Ba1": "2 Sn at 3.48 Å, 2 Ge at 3.50 Å and 8 Ba (2 at 3.97, 2 at 4.07 and 4 at 4.20 Å)", "Ba2": "1 Ge at 3.74 Å, 4 Sn at 3.82 Å and 6 Ba (2 at 4.07 and 4 at 4.20 Å)", "Sn": "9 Ba (3 at 3.48 and 6 at 3.82 Å) [tricapped trigonal prism]", "Ge": "9 Ba (6 at 3.50 and 3 at 3.74 Å) [tricapped trigonal prism]"}, "lowest_mixture_of_other_formulas": [{"formula": "Ba2Sn", "space_group": "Pnma", "share_of_atoms": 0.667, "formation_energy_eV_per_atom": -0.769, "structure_is_from": "the Materials Project"}, {"formula": "Ba2Ge", "space_group": "Pnma", "share_of_atoms": 0.333, "formation_energy_eV_per_atom": -0.64, "structure_is_from": "the Materials Project"}], "energy_above_that_mixture_meV_per_atom": 35}, "notes_on_the_results": {"notes": ["The states at the Fermi level are averaged over about 0.1 eV. Its bands overlap so little that this average may be what gives it most of them, so they and the Sommerfeld coefficient are only rough.", "The relaxed crystal is itself among the listed phases, one from Alexandria.", "No moments survive from a start with parallel spins.", "Any gap is under 0.05 eV, as the valence and conduction bands touch or nearly do.", "With spin–orbit coupling any gap is at most 0.02 eV.", "Its bands, in r²SCAN, touch or overlap only slightly, and that functional can close a real gap."]}, "run_times": {"relaxation_and_ground_state": ["The learned potential PET-MAD, first guess at the structure, which DFT may not use (9 atoms): 11 s on 4 vCPUs (AMD EPYC).", "r²SCAN single point, 3 runs (9 atoms): from 11 s (112 k-points, light settings) to 35 s (45 k-points, spin-polarised) on 4 vCPUs, summing to 67 s.", "r²SCAN relaxation, 2 runs (9 atoms): 28 s (96 k-points, 5 steps) and 31 s (112 k-points, 3 steps) on 4 vCPUs.", "r²SCAN relaxation (9 atoms, 360 k-points, 2 steps): 11 s on 16 vCPUs (AMD EPYC).", "r²SCAN single point with band energies, 4 runs (9 atoms, 96 k-points): from 15 s (bands at 15 k-points) to 52 s (bands at 43 k-points) on 4 vCPUs, summing to 2.2 min.", "r²SCAN single point with band energies (9 atoms, 96 k-points, bands at 186 k-points): 17 s on 16 vCPUs (AMD EPYC).", "r²SCAN single point with density of states (9 atoms, 96 k-points, 768-point k-mesh for the density of states): 37 s on 4 vCPUs (AMD EPYC).", "r²SCAN+SOC single point with density of states (9 atoms, 96 k-points, 768-point k-mesh for the density of states): 93 s on 16 vCPUs (AMD EPYC).", "r²SCAN+SOC single point with band energies (9 atoms, 96 k-points, bands at 9 k-points): 17 s on 16 vCPUs (AMD EPYC).", "Together these used 57 vCPU-minutes."]}}